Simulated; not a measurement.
{"material": "amorphous As₂₉Ge₁₆Si₁₃Te₄₂", "nominal_atomic_percent": {"As": 29.0, "Ge": 16.0, "Si": 13.0, "Te": 42.0}, "how_its_cells_were_made": "A learned potential (a NEP) cooled 6 melts of about 100 atoms (starting temperature 1200 K) at 0.7 K/ps, under 0.3 GPa, and another, PET-MAD, annealed them. VASP, in r²SCAN+rVV10 without spin, then relaxed each glass's atoms and volume at 0 K. The melts were cooled under a load, which was chosen to bring six trial glasses near their measured densities. So fast a quench leaves more disorder than a real glass has, and the composition may really crystallise or unmix.", "cell": "Number 2 of 6. One cell's values scatter about the glass's.", "atoms_in_the_cell": {"As": 30, "Ge": 16, "Si": 13, "Te": 43}, "structure": {"method": "A learned potential's quench, last relaxed in r²SCAN+rVV10 by our DFT code.", "cubic_cell_side_angstrom": 14.674, "positions_angstrom": {"As": [[7.49, 6.42, 3.94], [5.25, 8.82, 13.01], [2.59, 2.29, 4.76], [0.98, 12.77, 14.2], [10.55, 3.05, 2.44], [6.04, 9.3, 6.79], [11.59, 11.59, 3.7], [8.29, 14.19, 3.71], [8.73, 14.17, 12.69], [2.2, 7.49, 13.08], [11.03, 0.42, 12.36], [5.29, 12.21, 4.82], [10.63, 10.78, 8.52], [4.34, 12.74, 12.63], [4.72, 1.3, 4.19], [4.4, 11.24, 6.93], [3.39, 12.86, 10.34], [10.96, 11.45, 10.91], [8.56, 12.03, 6.49], [4.62, 10.44, 2.18], [2.04, 1.35, 0.88], [12.25, 12.18, 7.3], [3.65, 9.47, 0.15], [4.78, 4.57, 5.9], [13.5, 12.97, 2.88], [5.78, 2.94, 2.73], [4.22, 8.56, 5.26], [1.69, 3.09, 2.61], [12.66, 2.31, 1.31], [11.82, 13.76, 10.36]], "Ge": [[5.32, 12.64, 8.74], [3.79, 0.25, 2.19], [8.2, 2.86, 10.4], [0.56, 0.59, 11.01], [0.21, 8.08, 6.66], [10.56, 2.51, 11.1], [7.29, 1.13, 2.12], [1.26, 4.08, 13.22], [13.91, 11.45, 0.83], [12.57, 6.05, 10.89], [6.5, 5.24, 7.55], [14.04, 2.62, 3.31], [9.11, 5.33, 14.44], [2.6, 5.36, 6.71], [3.25, 1.85, 7.9], [11.4, 8.7, 0.41]], "Si": [[1.52, 0.18, 4.97], [7.13, 10.68, 5.16], [2.7, 11.2, 13.48], [5.13, 6.46, 4.48], [6.87, 8.13, 14.64], [7.02, 13.61, 5.64], [6.71, 9.9, 1.45], [9.03, 12.82, 10.73], [6.03, 11.03, 12.62], [12.81, 10.66, 5.53], [10.67, 12.79, 5.58], [0.08, 7.62, 14.15], [11.79, 8.7, 8.42]], "Te": [[2.2, 13.12, 3.22], [5.37, 5.77, 9.83], [6.34, 0.19, 7.8], [9.64, 14.4, 8.86], [10.33, 7.06, 9.61], [10.67, 5.63, 1.92], [8.07, 3.15, 7.8], [14.61, 12.82, 11.78], [2.02, 14.11, 7.34], [11.71, 8.39, 5.87], [1.41, 5.73, 11.23], [12.78, 8.22, 12.69], [6.84, 1.1, 11.78], [14.6, 5.3, 0.47], [8.45, 9.69, 3.24], [9.16, 7.96, 13.52], [14.14, 8.75, 9.23], [0.62, 10.45, 5.35], [10.17, 0.59, 5.18], [7.71, 3.77, 4.27], [8.23, 6.9, 6.42], [3.92, 6.12, 2.28], [7.6, 5.22, 11.34], [7.1, 11.15, 10.2], [6.29, 5.75, 0.67], [14.25, 2.14, 12.83], [11.96, 14.44, 1.3], [3.21, 0.85, 10.57], [1.16, 3.66, 8.07], [9.04, 2.15, 0.47], [11.57, 11.31, 14.4], [13.74, 0.69, 5.06], [14.02, 0.99, 8.67], [12.13, 3.07, 9.11], [5.84, 13.96, 0.95], [11.22, 4.45, 12.8], [1.92, 9.66, 11.61], [0.08, 9.03, 1.59], [1.26, 5.96, 4.43], [2.88, 7.86, 7.56], [3.49, 3.03, 14.09], [7.88, 11.45, 14.31], [13.41, 4.84, 4.57]]}}, "density": {"method": "The volume that VASP's r²SCAN+rVV10 gave after the learned potential's quench.", "known_error": "It was about 4% under the measured density in 32 chalcogenide glasses and films.", "g_per_cm3": 4.87}, "thermal_conductivity": {"method": "Calculated by the harmonic theory of Allen and Feldman, in r²SCAN+rVV10 without spin, by our plane-wave PAW DFT code. That relaxed the cell's atoms again at its volume, to 0.003 eV/Å, and found its force constants by perturbation theory, at 300 eV and Γ. They were interpolated to 4×4×4 wavevectors, with the long-ranged forces of the Born charges. A mode's diffusivity sums its couplings to the others by the heat flux, and we gave that sum's delta function a Gaussian's standard deviation of 0.39 meV, which is four spacings of the lower half of the modes. The modes have Bose–Einstein statistics, and the structure is frozen at every temperature. Anharmonicity, the long free paths of sound waves, any electrons' heat and a film's interfaces are left out.", "known_error": "It usually reads low, and it failed its check on changes. For about 35 chalcogenide glasses and films at room temperature, it gave a median of about 0.75 of the measured value, and 0.6 to 1.15 for eight in ten. Most bulk selenides read about 0.7, as did Ge₂Sb₂Te₅, the best-measured film, while one laboratory's films and two Te-rich glasses mostly read high. It followed the changes among bulk Ge–Ga–Se glasses, but among like tellurides it did worse than assuming none. Other temperatures are unchecked, and many such glasses soften or crystallise below 600 K.", "at_300_k_w_per_m_k": 0.138, "along_x_y_and_z_at_300_k_w_per_m_k": [0.141, 0.146, 0.127], "by_temperature_w_per_m_k": {"100 K": 0.128, "150 K": 0.134, "200 K": 0.136, "250 K": 0.137, "300 K": 0.138, "400 K": 0.139, "500 K": 0.139, "600 K": 0.139}}, "dielectric_response": {"method": "Perturbation theory in r²SCAN+rVV10 by our DFT code, on one shifted k-point, with the ions' part from the harmonic modes at Γ. One soft mode can dominate that part in a cell.", "known_error": "These weren't checked against measurements, and defect levels in a quenched cell's gap can inflate them. In 99 chalcogenide cells the electronic constant was a median 6% above that of a method in VASP, and the static one 9%. In this cell, the program warned that the k-points may be too few for this response.", "electronic_dielectric_constant": 13.5, "static_dielectric_constant": 19.7, "mean_born_charges_e": {"As": -0.06, "Ge": 1.91, "Si": 1.76, "Te": -1.2}}, "run_times": ["r²SCAN+rVV10 relaxation, perturbation theory with a field and Allen–Feldman sums in our DFT code (102 atoms): 1,096 s on 16 vCPUs (AMD EPYC)."]}